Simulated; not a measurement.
{"formula": "Y3Ag2Au", "space_group": "P4/mmm", "property": "surface energy and work function", "of": {"face": "(1 0 0)", "termination": "half a plane of Y, with Ag2Au at 1.80 Å beneath it as cut"}, "method": {"name": "r²SCAN on a slab", "program": "dft", "known_error": "In our r²SCAN tests, work functions were 0.2 eV too low on average and up to 0.7 (37 faces of 16 crystals), and five elements' mean surface energies within 21% of measurement; compounds' are untested."}, "notes": ["The surface stress is rough: in our test on one face of a metal, it went from 0.8 to 1.9 N/m with the mesh and the thickness.", "The cut leaves half of one plane on each side, and a face that ends in a whole plane can have very different values.", "The cut breaks 20.5 Y–Ag (3.13 to 3.16 Å), 10.2 Y–Au (3.10 Å), 10.2 Y–Y (3.51 to 3.61 Å), 5.1 Ag–Ag (3.61 Å) and 2.6 Au–Au (3.61 Å) bonds per nm², for the two new faces together.", "The slab is bare and stoichiometric. A learned potential (PET-OMat) chose its cut and starting positions, from which r²SCAN relaxed it, with its middle held. A reconstruction may have been missed, and no other thickness was tried.", "The values leave out spin–orbit coupling."], "caution": "The crystal's structure or ground state is in some doubt; see the notes after the results.", "structure": {"cell": {"a": 3.611, "c": 10.832}, "sites": [["Y", "1a", 0, 0, 0], ["Y", "2g", 0, 0, 0.3378], ["Ag", "2h", 0.5, 0.5, 0.1666], ["Au", "1d", 0.5, 0.5, 0.5]], "relaxed_in": "r²SCAN", "starting_structure": "a calculated one from the Alexandria database", "slab": {"atoms": 48, "thickness_A": 14.4, "surface_cell": {"a": 3.61, "b": 21.66, "gamma": 90.0}}}, "values": {"surface_energy_J_per_m2": 1.34, "work_function_eV": 3.16, "tensile_surface_stress_averaged_over_directions_N_per_m": 0.6, "outer_atoms_move_out_from_slab_middle_A": {"Y": {"least": -0.2, "greatest": -0.09}}}, "ground_state": {"method": "r²SCAN", "program": "dft", "energy_above_hull_meV_per_atom": 9, "magnetic_order": "none"}, "notes_on_the_results": {"notes": ["Another cut of this face gives 1.31 J/m², as the mean of its two sides.", "The remaining notes are on the crystal's structure and ground state.", "Another structure of this formula, one from Alexandria in space group P-3m1, lies 5 meV per atom below the crystal."]}, "run_times": {"this_property": ["The learned potential PET-OMat, first guess at the structure, which DFT may not use (6 atoms): 7 s on 4 vCPUs (Intel Xeon).", "The learned potential PET-OMat, screening and relaxations of candidate slabs, 3 runs (at most 112 atoms): from 27 s (1 face) to 2.4 min (14 faces) on 16 vCPUs, summing to 3.5 min.", "r²SCAN relaxation in a fixed cell, 3 runs (cell with vacuum): from 45 s (30 atoms, 30 k-points, 4 steps) to 2.7 min (48 atoms, 20 k-points, 5 steps) on 16 vCPUs, summing to 5.4 min.", "r²SCAN relaxation in a fixed cell, 2 runs (6 atoms, 100 k-points, cell with vacuum, 4 steps): 34 to 35 s each on 4 vCPUs (Intel Xeon).", "r²SCAN single point, 4 runs: from 15 s (12 atoms, 810 k-points) to 3.1 min (48 atoms, 45 k-points, cell with vacuum) on 16 vCPUs, summing to 6.2 min.", "r²SCAN single point, 5 runs (6 atoms): from 40 s (225 k-points, cell with vacuum) to 94 s (1,560 k-points) on 4 vCPUs (Intel Xeon), summing to 4.6 min.", "Together these used 4.4 vCPU-hours.", "These runs were for 5 cuts of its faces together."]}}